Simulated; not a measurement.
{"formula": "YScPdAu", "space_group": "Amm2", "property": "orbital make-up of the electronic states", "method": {"name": "r²SCAN, with Löwdin's projections of the states", "program": "our DFT code", "known_error": "In our tests on 61 crystals, our DFT code and VASP agreed within 0.05 eV on a centre and 1 point on a share nine times in ten, but another choice of orbitals often changes a share by 10 to 60% of itself, and typically moves a centre by 0.1 eV, or by 0.3 for an early metal's d and 0.7 for a metal's p."}, "notes": ["Our DFT code projects the states on free atoms' orbitals, made orthogonal by Löwdin's method, and our own script averages over energy, so counts and shares are approximate.", "A shell's centre is the mean energy of the middle 80% of its filled states, over all its element's atoms, and its marks are the means around their 10% and 90% points. Its count includes its share of the bonds, so a formally empty shell has one too.", "Energies are from the Fermi level, and states are counted down to −12 eV, or −17 for Y 4d and Sc 3d. A shell may have gaps between its marks, so its centre is a mean and needn't be a level. Weight in a distant band can pull a mark far out, and the centre too.", "Densities of states are of both spins, and are converged to about 5%, except beside narrow peaks and in dips. Those at the Fermi level are averaged over about 0.1 eV, so beside a steep edge they take in its tail.", "The rest of the states lies in shells that aren't named, such as most elements' outer s, or in no orbital, as between the atoms. Most metals' empty p shells aren't projected on, so their neighbours' counts and shares take in part of that weight.", "The d shells of Y and Sc are wide enough to take in part of the neighbours' states, so their weight in the filled states and at the Fermi level can be too high.", "These states are calculated without spin–orbit coupling, which would split Au 5d."], "structure": {"cell": {"a": 4.605, "b": 3.599, "c": 10.261}, "sites": [["Y", "2a", 0, 0, 0], ["Sc", "2b", 0.5, 0, 0.2787], ["Pd", "2a", 0, 0, 0.7296], ["Au", "2b", 0.5, 0, 0.5591]], "relaxed_in": "r²SCAN", "starting_structure": "a calculated one from the Alexandria database"}, "values": {"filled_shells": {"Y 4d": {"electrons_per_atom": 2.1, "centre_eV": -2.53, "lower_mark_eV": -5.7, "upper_mark_eV": -0.3}, "Sc 3d": {"electrons_per_atom": 1.7, "centre_eV": -1.92, "lower_mark_eV": -5.3, "upper_mark_eV": -0.2}, "Pd 4d": {"electrons_per_atom": 9.3, "centre_eV": -3.35, "lower_mark_eV": -4.5, "upper_mark_eV": -2.6}, "Au 5d": {"electrons_per_atom": 9.5, "centre_eV": -5.48, "lower_mark_eV": -5.8, "upper_mark_eV": -4.2}}, "states_at_the_fermi_level_per_eV_per_atom": 0.6, "mean_states_per_eV_per_atom_in_ranges_from_the_fermi_level": {"−1.5 to 0 eV": 0.48, "−0.3 to 0 eV": 0.57, "0 to 0.3 eV": 0.75, "0 to 1.5 eV": 0.98}, "shares_at_the_fermi_level_percent": {"Y 4d": 32, "Sc 3d": 32, "Pd 4d": 4, "Au 5d": 2, "the rest": 31}, "states_at_the_fermi_level_per_eV_per_atom_of_its_element": {"Y 4d": 0.77, "Sc 3d": 0.76, "Pd 4d": 0.089, "Au 5d": 0.052}}, "ground_state": {"method": "r²SCAN", "program": "our DFT code", "energy_above_hull_meV_per_atom": 52, "magnetic_order": "none"}, "notes_on_the_results": {"notes": ["Within 1.5 eV of the Fermi level the density of states, per eV and atom and averaged over about 0.1 eV, is highest (1.59) at +1.40 eV. Within 1.5 eV of the Fermi level it is lowest (0.16) at −1.40 eV."]}, "run_times": {"this_property": ["Our DFT code, r²SCAN single point with density of states (4 atoms, 968 k-points, 5,054-point k-mesh for the density of states): 29 s on 16 vCPUs (AMD EPYC)."]}}